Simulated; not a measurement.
{"formula": "C14H14O2S2", "space_group": "C2/c", "property": "Bader charges", "method": {"name": "r²SCAN+rVV10, with Bader's analysis of the density", "program": "our DFT code", "known_error": "In our tests on over 100 crystals, our DFT code's and VASP's mean charges of an element differed by 0.01 e in the median, and by about 0.3 e at most, in perchlorates, where our DFT code's match a calculation with all the electrons."}, "notes": ["Sites are numbered by element in the order of the structure's list, and are given only where an element's atoms differ by 0.05 e or more.", "A Bader charge is not an oxidation state: in a salt it's usually smaller, and in an alloy it also counts how the atoms share the space.", "Our own script averages the atoms' charges, and gives any maximum of the density on a bond between two like atoms of a non-metal or metalloid to those atoms.", "The remaining notes are on the crystal's structure and ground state.", "In a crystal of molecules, the gap in r²SCAN+rVV10 was typically 35 to 45% narrower than by G₀W₀ in our tests."], "structure": {"cell": {"a": 17.401, "b": 8.941, "c": 8.824, "beta": 117.01}, "sites": [["C", "8f", 0.0341, 0.242, 0.2297], ["C", "8f", 0.0352, 0.0367, 0.7308], ["C", "8f", 0.0656, 0.104, 0.2117], ["C", "8f", 0.0906, 0.1433, 0.7043], ["C", "8f", 0.1354, 0.3758, 0.9302], ["C", "8f", 0.1477, 0.0619, 0.6707], ["C", "8f", 0.2194, 0.1045, 0.6345], ["H", "8f", 0.0612, 0.3451, 0.2106], ["H", "8f", 0.0977, 0.3192, 0.9831], ["H", "8f", 0.1315, 0.4961, 0.9459], ["H", "8f", 0.2026, 0.34, 0.9941], ["H", "8f", 0.2063, 0.0714, 0.5057], ["H", "8f", 0.2291, 0.2251, 0.6475], ["H", "8f", 0.2214, 0.4522, 0.2774], ["O", "8f", 0.1334, 0.088, 0.1742], ["S", "8f", 0.089, 0.3386, 0.7041]], "relaxed_in": "r²SCAN+rVV10", "starting_structure": "a measured one from the Crystallography Open Database"}, "values": {"mean_charges_e": {"C": 0.1, "H": 0.06, "O": -1.16, "S": 0.09}, "charges_of_unlike_sites_e": {"C1": 0.01, "C2": 0.02, "C3": 0.43, "C4": -0.11, "C5": -0.13, "C6": 0.45, "C7": 0.0}, "mean_basin_volumes_Å3": {"C": 9.7, "H": 6.5, "O": 14.2, "S": 25.0}}, "ground_state": {"method": "r²SCAN+rVV10", "program": "our DFT code", "energy_above_hull_meV_per_atom": 178, "magnetic_order": "none"}, "notes_on_the_results": {"notes": ["The remaining notes are on the crystal's structure and ground state.", "Its volume ends 8% smaller than in the measured structure from which it began. The calculation leaves out thermal and zero-point expansion."]}, "run_times": {"this_property": ["Our DFT code, r²SCAN+rVV10 single point with Bader charges (64 atoms, 72 k-points): 28 s on 16 vCPUs (Intel Xeon)."]}}